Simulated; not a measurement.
{"material": "amorphous Si₅₀Al₃₈B₁₂ oxynitride with 32% N", "family": "silicate glasses and oxynitrides", "design": {"base": "Si", "second": "B", "second_percent": 12, "third": "Al", "third_percent": 38, "fourth": null, "fourth_percent": 0, "nitrogen": 32}, "nominal_atomic_percent": {"Al": 15.15, "B": 4.78, "N": 19.24, "O": 40.89, "Si": 19.93}, "method": "The learned potential PET-MAD-S 1.6 cooled 6 melts of about 100 atoms (starting temperature 4100 to 4400 K) at 110 to 120 K/ps, with its pressure corrected to DFT's, to 45% of their starting temperature, and then to 300 K in a few ps. r²SCAN+rVV10 then relaxed each glass's atoms and volume at 0 K. Springs kept the hot anions from pairing. So fast a quench leaves more disorder than a real glass has, and the composition may really crystallise or unmix. VASP then calculated the cells in r²SCAN+rVV10 at one k-point, without spin. A cell counts as relaxed if no force is over 0.15 eV/Å. A learned potential proposes how the ions follow a strain or a field, and directions in which it slides are pinned. That can leave one cell's modulus a fifth too high. The moduli are Voigt's averages, an upper bound. Neighbours are counted within 1.32 times the cation's usual distance to its three nearest anions, and their means are over the cations. The mean bond length averages each kind of bond's median. The formation energy is from the elements' crystals and molecules, whose runs had their own cutoff and k-meshes, with no correction. The electrons' responses are plain r²SCAN's. The spectrum is of independent electrons on a finer mesh, with the empty bands raised by HSE06's shift. Tauc's line is fitted where α is 30,000 to 200,000 per cm, and no gap is given where it ends well below the cells' lowest transitions. The index is at 633 nm, from ε∞ in a finite field, with that spectrum's dispersion.", "check_against_measurements": {"summary": "Against measurements on dense films and bulk glasses of oxides and oxynitrides, this method's mean error, and its root-mean-square error in a change, were: density 1% low and 5% (45 cases); Young's modulus 18% low and 21% (29 cases); index 1% high and 3% (34 cases); dielectric constant κ 3% low and 37% (76 cases); Tauc gap 13% low and 23% (31 cases, and 1 with no value). Over amorphous materials of all sorts, they were 1% high and 2% for 50 bond lengths, and 1% high and 13% for 53 coordination numbers. No formation energy or thermal conductivity was compared.", "properties": {"density": {"bar": "met", "least_change_taken_as_resolved": "12%"}, "Young's modulus": {"bar": "missed, with an error in a change of 21% (23% among films), against a bar of 11% and 64% for predicting no change", "least_change_taken_as_resolved": "26%"}, "refractive index": {"bar": "missed, with an error in a change of 4.1% among films, against a bar of 3.5% and 19% for predicting no change", "least_change_taken_as_resolved": "7%"}, "dielectric constant κ": {"bar": "missed, with an error in a change of 37% (45% among films), against a bar of 15% and 90% for predicting no change", "least_change_taken_as_resolved": "57%"}, "Tauc gap": {"bar": "missed, with an error in a change of 23%, against a bar of 9% and 39% for predicting no change", "least_change_taken_as_resolved": "26%"}, "mean bond length": {"bar": "missed, with an error in a change of 2.7% among films, against a bar of 2% and 22% for predicting no change", "least_change_taken_as_resolved": "4%"}, "mean coordination number": {"bar": "missed, with an error in a change of 13% (15% among films), against a bar of 10% and 69% for predicting no change", "least_change_taken_as_resolved": "17%"}}}, "caution": "Some of these results are doubtful; see the notes after them.", "density_g_per_cm3": {"mean": 2.785, "standard_error": 0.022, "cells": 6}, "youngs_modulus_gpa": {"mean": 137.209, "standard_error": 5.396, "cells": 6}, "refractive_index": {"mean": 1.72, "standard_error": 0.006, "cells": 4}, "static_dielectric_constant": {"mean": 6.574, "standard_error": 0.037, "cells": 4}, "tauc_gap_ev": {"mean": 5.556, "standard_error": 0.132, "cells": 4}, "mean_coordination": {"mean": 3.992, "standard_error": 0.031, "cells": 6}, "mean_bond_length_angstrom": {"mean": 1.714, "standard_error": 0.003, "cells": 6}, "formation_energy_ev_per_atom": {"mean": -2.323, "standard_error": 0.006, "cells": 6}, "reuss_lower_bound_on_youngs_modulus_gpa": 117.627, "neighbours": {"Al": {"N": {"number": 1.473, "median_distance_angstrom": 1.882}, "O": {"number": 2.835, "median_distance_angstrom": 1.805}}, "B": {"N": {"number": 1.241, "median_distance_angstrom": 1.456}, "O": {"number": 1.724, "median_distance_angstrom": 1.381}}, "N": {"Al": {"number": 1.155, "median_distance_angstrom": 1.882}, "B": {"number": 0.31, "median_distance_angstrom": 1.456}, "Si": {"number": 1.733, "median_distance_angstrom": 1.725}}, "O": {"Al": {"number": 1.049, "median_distance_angstrom": 1.805}, "B": {"number": 0.203, "median_distance_angstrom": 1.381}, "Si": {"number": 1.134, "median_distance_angstrom": 1.632}}, "Si": {"N": {"number": 1.675, "median_distance_angstrom": 1.725}, "O": {"number": 2.325, "median_distance_angstrom": 1.632}}}, "spectrum": {"note": "Near and below the gap it includes the defect states that so fast a quench leaves.", "photon_energy_ev": [4.6, 5.1, 5.6, 6.1, 6.6, 7.1, 7.6, 8.1, 8.6], "epsilon_2": [0.004, 0.028, 0.067, 0.127, 0.299, 0.549, 0.99, 1.359, 1.785]}, "notes_on_the_results": {"known_limit": "Over the 6 cells of amorphous Si₅₀Al₃₈B₁₂ oxynitride with 32% N, 3 of the 29 B atoms have only two neighbours. The learned potential's fast quench often leaves such atoms, so boron's coordination here, and the properties that depend on it, needn't be a real glass's.", "remarks": ["HSE06's highest filled and lowest empty levels at Γ, which may be a defect's, lie 4.84, 4.00, 4.48, 4.86 eV apart in the cells. It puts the six levels on each side of the gap 0.97 eV further apart, on average, than r²SCAN does.", "Tauc's line is fitted to the cells' mean r²SCAN spectrum of independent electrons, raised by that much, where α is 30,000 to 200,000 cm⁻¹. α first reaches 10,000 cm⁻¹ at 5.60 eV and 100,000 cm⁻¹ at 7.15 eV.", "The cells' own indices are 1.705, 1.719, 1.725, 1.734, and those cells' mean density is 2.759 g/cm³."]}, "run_times": ["melt and quench on the learned potential PET-MAD-S 1.6 (with VASP's single points, to correct its pressure), 6 runs (98 to 103 atoms): 5,064 to 6,744 s each on 4 vCPUs (AMD EPYC).", "r²SCAN+rVV10 relaxation in VASP, 6 runs (98 to 103 atoms): 227 to 540 s each on 16 vCPUs (AMD EPYC, Intel Xeon).", "r²SCAN response to a field in VASP, 4 runs (98 to 103 atoms): 809 to 1,735 s each on 16 vCPUs (AMD EPYC).", "r²SCAN+rVV10 force constants in VASP, 4 runs (98 to 103 atoms): 384 to 766 s each on 16 vCPUs (AMD EPYC).", "r²SCAN+rVV10 elastic constants in VASP, 6 runs (98 to 103 atoms): 533 to 1,935 s each on 16 vCPUs (AMD EPYC).", "HSE06 levels in VASP, 4 runs (98 to 103 atoms): 105 to 137 s each on 16 vCPUs (AMD EPYC).", "r²SCAN optical spectrum in VASP, 4 runs (98 to 103 atoms): 380 to 875 s each on 16 vCPUs (AMD EPYC, Intel Xeon)."]}